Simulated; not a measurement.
{"formula": "C16H14Cl2N4OZn", "space_group": "P-1", "property": "spin–orbit splittings at the band edges", "method": {"name": "r²SCAN with spin–orbit coupling", "program": "dft", "known_error": "In our tests on 11 semiconductors with no atom heavier than tellurium, r²SCAN's split-off energies were typically 5% under the measured ones (in Carrier and Wei, arXiv:cond-mat/0403409), while its gaps are usually too narrow, and its spin splittings have had only one test against measurement (Sakano et al., arXiv:1205.3005)."}, "notes": ["The bands, and so the gap, were made self-consistent with spin–orbit coupling, with no atom moved.", "The crystal has an inversion, which with time reversal keeps every level twofold, so no band's spins are split.", "Coordinates of k are in the reciprocal axes of the conventional cell.", "The remaining notes are on the crystal's structure and ground state.", "In a crystal of molecules, the gap in r²SCAN+rVV10 was typically 35 to 45% narrower than by G₀W₀ in our tests."], "structure": {"cell": {"a": 8.149, "b": 8.918, "c": 11.729, "alpha": 96.39, "beta": 96.25, "gamma": 103.82}, "sites": [["Zn", "2i", 0.1792, 0.1468, 0.1441], ["C", "2i", 0.1003, 0.6415, 0.2618], ["C", "2i", 0.1612, 0.5842, 0.3389], ["C", "2i", 0.2351, 0.5156, 0.4321], ["C", "2i", 0.2362, 0.0366, 0.4979], ["C", "2i", 0.2976, 0.1611, 0.5861], ["C", "2i", 0.3109, 0.8678, 0.0548], ["C", "2i", 0.3146, 0.5947, 0.7853], ["C", "2i", 0.3183, 0.031, 0.4001], ["C", "2i", 0.3785, 0.4849, 0.8373], ["C", "2i", 0.4291, 0.0777, 0.8493], ["C", "2i", 0.4439, 0.4602, 0.1523], ["C", "2i", 0.4462, 0.275, 0.5811], ["C", "2i", 0.449, 0.8474, 0.7154], ["C", "2i", 0.4609, 0.1476, 0.3904], ["C", "2i", 0.463, 0.8213, 0.0611], ["C", "2i", 0.4707, 0.7328, 0.5158], ["O", "2i", 0.3232, 0.6299, 0.5291], ["N", "2i", 0.3227, 0.9884, 0.1365], ["N", "2i", 0.4011, 0.3262, 0.1958], ["N", "2i", 0.4496, 0.7056, 0.767], ["N", "2i", 0.4832, 0.0195, 0.1951], ["H", "2i", 0.0461, 0.6918, 0.193], ["H", "2i", 0.1355, 0.4364, 0.4673], ["H", "2i", 0.1239, 0.9455, 0.5037], ["H", "2i", 0.1859, 0.6024, 0.7593], ["H", "2i", 0.1937, 0.8223, -0.0041], ["H", "2i", 0.2302, 0.1702, 0.6603], ["H", "2i", 0.2692, 0.9347, 0.3308], ["H", "2i", 0.3194, 0.4464, 0.4002], ["H", "2i", 0.3059, 0.3807, 0.8648], ["H", "2i", 0.2965, 0.0635, 0.8169], ["H", "2i", 0.3143, 0.8437, 0.6922], ["H", "2i", 0.3446, 0.509, 0.1156], ["H", "2i", 0.4926, 0.7287, 0.0069], ["H", "2i", 0.4959, 0.3677, 0.6529], ["Cl", "2i", 0.0085, 0.8369, 0.7354], ["Cl", "2i", 0.1066, 0.1896, 0.9625]], "relaxed_in": "r²SCAN+rVV10", "starting_structure": "a measured one from the Crystallography Open Database"}, "values": {"r²SCAN_gap_without_the_coupling_eV": 3.65, "r²SCAN_gap_with_the_coupling_eV": 3.65, "valence_top_at": "zone-boundary point k = (0.5, −0.5, 0)", "conduction_bottom_at": "zone-boundary point k = (0.5, −0.5, 0)", "valence_spin_splitting_meV": 0, "valence_spin_splitting_coefficient_α_eV_Å": 0, "conduction_spin_splitting_meV": 0, "conduction_spin_splitting_coefficient_α_eV_Å": 0}, "ground_state": {"method": "r²SCAN+rVV10", "program": "dft", "energy_above_hull_meV_per_atom": 321, "magnetic_order": "none"}, "notes_on_the_results": {"notes": ["Without the coupling, neither edge is a threefold level that lies clear of the other bands, so no split-off energy is given."]}, "run_times": {"this_property": ["r²SCAN single point, 2 runs (76 atoms): 12 s (12 k-points) and 45 s (60 k-points) on 16 vCPUs (Intel Xeon).", "r²SCAN single point with band energies, 3 runs (76 atoms, 12 k-points): from 32 s (bands at 30 k-points) to 60 s (bands at 95 k-points) on 16 vCPUs (Intel Xeon), summing to 2.1 min.", "r²SCAN+SOC single point with band energies (76 atoms, 12 k-points, with a search for the band edges over many further k-points): 53 s on 16 vCPUs (Intel Xeon).", "Together these used 63 vCPU-minutes."]}}